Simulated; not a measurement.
{"formula": "Sr2Mn2O5", "space_group": "Ima2", "property": "relaxed structure and formation energy", "method": {"name": "r²SCAN+U (U = 1.7 eV on Mn)", "program": "dft", "known_error": "On oxides and halides with a U in our tests, it missed measured formation enthalpies by 0.03 eV per atom and volumes by 1% on average. Its competing phases and elements may have used any of our builds. Put on one zero, their energies agreed within 0.13 meV per atom in nine of ten, but about one magnetic run in fifty ended in another state."}, "notes": ["A learned potential took the relaxation's first steps, and DFT finished it. No distortion of lower symmetry was looked for, except any that an order of spins or orbitals brings, so the crystal may be unstable against one.", "The hull is built from a list of measured and predicted phases of these elements, in the same method. Most of those were relaxed by a learned potential and then loosely by DFT, which in a few left the potential's cell as it was.", "The energies of the metals with a U, and of O₂, F₂ and Cl₂, each have a shift that is fitted to measured formation enthalpies.", "A label such as Mn1 counts that element's sites, in the structure's order.", "The formation energy is relative to fcc Sr (ferromagnetic in r²SCAN, unlike the real metal; the moments lower that metal by about 8 meV per Sr atom), Mn's fitted energy and O₂'s fitted energy.", "The relaxed crystal is itself among the listed phases, one from the Materials Project.", "In our tests on oxides, the gap in r²SCAN with a U missed measured ones by 0.5 eV on average, and was about as often too wide as too narrow.", "r²SCAN+U can choose the wrong magnetic order, or give one to a crystal that really has none."], "caution": "Some of these results are doubtful; see the notes after them.", "structure": {"cell": {"a": 16.748, "b": 5.357, "c": 5.366}, "sites": [["Sr", "8c", 0.1107, 0.0049, 0], ["Mn", "4a", 0, 0, 0.4989], ["Mn", "4b", 0.25, 0.564, 0.9584], ["O", "4b", 0.25, 0.5951, 0.6061], ["O", "8c", 0.0007, 0.7494, 0.748], ["O", "8c", 0.1415, 0.0067, 0.5043]], "relaxed_in": "r²SCAN+U (U = 1.7 eV on Mn)", "before_relaxation": {"source": "a calculated one from the Materials Project", "space_group": "Ima2", "cell": {"a": 16.86, "b": 5.452, "c": 5.453}, "sites": [["Sr", "8c", 0.1106, 0.0061, 0], ["Mn", "4a", 0, 0, 0.4991], ["Mn", "4b", 0.25, 0.5621, 0.9591], ["O", "4b", 0.25, 0.5983, 0.6065], ["O", "8c", 0.0019, 0.7492, 0.7482], ["O", "8c", 0.1412, 0.0135, 0.5055]]}}, "values": {"formation_energy_eV_per_atom": -2.561, "energy_above_hull_meV_per_atom": 50, "band_gap_eV": 0.87, "gap_is_direct": false, "least_direct_gap_eV": 1.02, "density_g_per_cm3": 5.04, "volume_Å3_per_atom": 13.37, "magnetic_order": "ferrimagnetic", "kind_of_order_is_decided_in_this_method": true, "net_moment_μB_per_formula_unit": 4.0, "dimensions_of_bonding": 3, "is_polar": true, "nearest_neighbours_Å": {"Mn–O": 1.87, "Sr–O": 2.46}, "neighbours": {"Sr": "9 O at 2.46 to 2.79 Å", "Mn1": "6 O (2 at 1.89, 2 at 1.90 and 2 at 2.37 Å) [MnO₆ octahedron, uneven bonds]", "Mn2": "4 O (2 at 1.87, 1 at 1.90 and 1 at 1.99 Å) [MnO₄, with angles of 98, 99, 108 and 152°]", "O1": "2 Mn at 1.90 and 1.99 Å (118° apart) and 2 Sr at 2.46 Å", "O2": "2 Mn at 1.89 and 1.90 Å (179° apart) and 4 Sr (1 at 2.64, 2 at 2.65 and 1 at 2.66 Å)", "O3": "2 Mn at 1.87 and 2.37 Å (165° apart) and 4 Sr at 2.67 to 2.79 Å"}, "shortest_distances_of_other_pairs_Å": {"Sr–Mn": 3.24, "Mn–Mn": 3.34, "Sr–Sr": 3.71}, "lowest_mixture_of_other_formulas": [{"formula": "Sr5Mn5O13", "space_group": "P4/m", "share_of_atoms": 0.639, "formation_energy_eV_per_atom": -2.593, "structure_is_from": "the Materials Project"}, {"formula": "Sr3Mn2O6", "space_group": "R-3c", "share_of_atoms": 0.306, "formation_energy_eV_per_atom": -2.7, "structure_is_by_analogy": true}, {"formula": "MnO", "space_group": "Fm-3m", "share_of_atoms": 0.056, "formation_energy_eV_per_atom": -1.97, "structure_is_from": "the Materials Project"}], "energy_above_that_mixture_meV_per_atom": 30}, "measured": ["Measured on Sr2Mn2O5 (Pbam): volume 12.58 Å³/atom (diffraction)."], "notes_on_the_results": {"notes": ["Through its 9 O, Sr shares faces with 5 Sr and 4 Mn, edges with 2 Mn, and corners with 9 Sr and 2 Mn. Through its 6 O, Mn1 shares faces with 8 Sr, and corners with 6 Mn (Mn–O–Mn 165 to 179°). Through its 4 O, Mn2 shares edges with 4 Sr, and corners with 4 Sr and 4 Mn (Mn–O–Mn 118 to 165°).", "The crystal lies 50 meV per atom above another structure of this formula, a measured one (COD 1001352) in space group Pbam. That structure has a formation energy of −2.611 eV per atom and 12.6 Å³ per atom, and is listed with 18 atoms in its primitive cell. On its own mesh of k-points, that structure's gap is 2.0 eV in r²SCAN+U (a full calculation may find another magnetic order, and a gap that differs by about 1 eV).", "In its magnetic order, a distortion shifts atoms by up to 0.03 Å, which is averaged out in the structure that is given.", "Occupations of the d shells' natural orbitals, out of 1 for each spin, with U = 1.7 eV on Mn: Mn1, majority 0.99 × 3, 0.97, 0.42 and minority 0.26, 0.13 × 2, 0.10 × 2; Mn2, majority 1.00, 0.99 × 2, 0.97, 0.51 and minority 0.23, 0.13 × 2, 0.11, 0.06.", "The electrons with a U may settle in several states, and this is the lowest that a search found in this cell.", "The band gap is indirect, from the zone-boundary point k = (0.5, 0.5, 0) to the zone-boundary point k = (1, 0, 0). Both edges of the gap belong to the majority spin. The least direct gap within one spin lies at a point near k = (0.41, 0.15, 0). Here k is in the reciprocal axes of the conventional cell."]}, "run_times": {"relaxation_and_ground_state": ["The learned potential PET-OMat, first guess at the structure, which DFT may not use (18 atoms): 16 s on 4 vCPUs (AMD EPYC).", "r²SCAN+U single point, 4 runs (18 atoms, spin-polarised): from 16 s (24 k-points, light settings) to 31 s (36 k-points) on 4 vCPUs (AMD EPYC), summing to 94 s.", "r²SCAN+U single point, 18 runs (spin-polarised): from 14 s (18 atoms, 144 k-points, light settings) to 1.8 min (18 atoms, 392 k-points) on 16 vCPUs (AMD EPYC), summing to 11 min.", "r²SCAN+U search for the lowest filling of the orbitals, 2 runs (18 atoms, 9 k-points, spin-polarised, light settings): 16 to 20 s each on 4 vCPUs (AMD EPYC).", "r²SCAN+U relaxation, 4 runs (spin-polarised): from 30 s (36 atoms, 18 k-points, 7 steps) to 46 s (18 atoms, 72 k-points, 6 steps) on 16 vCPUs (AMD EPYC), summing to 2.5 min.", "r²SCAN+U single point with band energies, 2 runs (18 atoms, 392 k-points, spin-polarised): 51 s (bands at 39 k-points) and 85 s (bands at 158 k-points) on 16 vCPUs (AMD EPYC).", "Together these used 4.3 vCPU-hours."]}}